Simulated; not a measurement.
{"formula": "Ca2Ir3PdGa4", "space_group": "P-4m2", "property": "surface energy and work function", "of": {"face": "(1 0 0)", "terminations": ["CaIrPdGa2, with CaIr2Ga2 at 2.11 Å beneath it as cut", "CaIr2Ga2, with CaIrPdGa2 at 2.10 Å beneath it as cut"]}, "method": {"name": "r²SCAN on a slab", "program": "dft", "known_error": "In our r²SCAN tests, work functions were 0.2 eV too low on average and up to 0.7 (37 faces of 16 crystals), and five elements' mean surface energies within 21% of measurement; compounds' are untested."}, "notes": ["The surface stress is rough: in our test on one face of a metal, it went from 0.8 to 1.9 N/m with the mesh and the thickness.", "The cut breaks 13.9 Ca–Ga (3.22 to 3.33 Å), 11.6 Ca–Ir (3.22 to 3.31 Å), 6.9 Ir–Ga (2.49 to 2.50 Å), 4.6 Ga–Ga (2.98 Å), 4.6 Ir–Pd (2.98 Å), 2.3 Ca–Pd (3.31 Å) and 2.3 Pd–Ga (2.49 Å) bonds per nm², for the two new faces together.", "The slab's two sides differ, so its energy and stress are their means, and any pair of numbers is in the order of the terminations.", "The slab is bare and stoichiometric. A learned potential (PET-OMat) chose its cut and starting positions, from which r²SCAN relaxed it, with its middle held. A reconstruction may have been missed, and no other thickness was tried.", "The values leave out spin–orbit coupling."], "values": {"mean_surface_energy_J_per_m2": 1.34, "work_function_eV": [3.95, 4.08], "mean_tensile_surface_stress_averaged_over_directions_N_per_m": 1.1, "outer_atoms_move_out_from_slab_middle_A": [{"Ca": -0.25, "Ir": 0.01, "Pd": -0.2, "Ga": 0.03}, {"Ca": -0.14, "Ir": {"least": -0.28, "greatest": 0.05}, "Ga": {"least": 0.02, "greatest": 0.23}}]}, "structure": {"cell": {"a": 4.209, "c": 10.284}, "sites": [["Ca", "2g", 0, 0.5, 0.2488], ["Ir", "1a", 0, 0, 0], ["Ir", "2g", 0, 0.5, 0.6318], ["Pd", "1b", 0.5, 0.5, 0], ["Ga", "1c", 0.5, 0.5, 0.5], ["Ga", "1d", 0, 0, 0.5], ["Ga", "2g", 0, 0.5, 0.8704]], "relaxed_in": "r²SCAN", "starting_structure": "a calculated one from the Alexandria database", "slab": {"atoms": 30, "thickness_A": 12.6, "surface_cell": {"a": 4.21, "b": 10.28, "gamma": 90.0}}}, "ground_state": {"method": "r²SCAN", "program": "dft", "energy_above_hull_meV_per_atom": 0, "magnetic_order": "none"}, "run_times": {"this_property": ["The learned potential PET-OMat, first guess at the structure, which DFT may not use (10 atoms): 17 s on 4 vCPUs (AMD EPYC).", "The learned potential PET-OMat, screening and relaxations of candidate slabs, 3 runs (at most 112 atoms): from 26 s (1 face) to 5.7 min (13 faces) on 16 vCPUs (AMD EPYC), summing to 7.0 min.", "r²SCAN relaxation in a fixed cell, 4 runs (cell with vacuum): from 44 s (30 atoms, 36 k-points, 5 steps) to 65 s (30 atoms, 36 k-points, 4 steps) on 16 vCPUs, summing to 3.5 min.", "r²SCAN single point, 7 runs: from 24 s (20 atoms, 169 k-points, cell with vacuum) to 90 s (30 atoms, 65 k-points, cell with vacuum) on 16 vCPUs, summing to 5.9 min.", "Together these used 4.4 vCPU-hours.", "These runs were for 4 cuts of its faces together."]}}